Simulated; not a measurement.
{"series": "Selective deposition: a molecule's loss from a layer of AcOH [acetic acid] on amorphous Si₃N₄ with 4.3 NH₂ and 4.3 NH per nm², by each co-reactant", "what_changes": "the co-reactant", "about": "These values are gathered from the members' own records, and the series may have further members that aren't given here. A pair of members is compared in the methods that have both. The methods disagree on it if two put it in opposite orders, each by more than any stated margin, and it's otherwise too close to tell if one is within that margin. Signs are counted likewise. A percentage is null where the mean size is within the margin. Agreement between methods doesn't show that they're right.", "quantities": [{"quantity": "the energy of the fastest reaction's top, from the reactants, in eV", "methods_and_checks": ["Each member is the first loss from one small, full layer, of a molecule from its better-held half (or of the nearest pairs, for a disulfide). A molecule's going back as it came is left out of the losses by heat. Which sorts were searched depends on what lies near those molecules, such as a proton of the face's, so a difference between members may be their packings' doing. A lower path, or another reaction altogether, may exist. Plane-wave PAW DFT on slabs in the DFT code. Learned potentials proposed the structures, r²SCAN+rVV10 converged them, and any other method is a single point on those. Energies have no zero-point terms. The fastest of the searched reactions is taken for each member, by transition-state theory at 250 °C and 10 Pa, so its sort can change along the series. No rate can exceed the gas's collisions with a site. A star marks what is bound to the surface, and an amorphous face is one small patch, whose sites may not be typical. A product can fall back until its by-product leaves, or until a further step uses it up, which is assumed to take a second. An H atom that splits off an arriving molecule on a metal is assumed not to return. This method's transition states missed our check against measurements: r²SCAN+rVV10 put 18 of 19, mostly of small molecules on silicon and metals, lower against the gas than experiments do, and was off by 0.38 eV on average (76% of their mean size, or 3.7 decades in a rate at 250 °C), and rev-vdW-DF2 by 0.30 eV (59%). A second check judged r²SCAN+rVV10's mean errors by pass marks that we fixed beforehand. Its measurements are mostly of small molecules, and its desorptions mostly of weakly bound ones, near 200 K. The 55 free-energy barriers to desorption from metals were 22% off, mostly too high, which passes, but is no better than guessing one value for all (rev-vdW-DF2 was 30% off, mostly too low, and misses). Without Au and Ag r²SCAN+rVV10's error is 32%, which would miss. The 31 on bare oxides and graphite were 18% off, which passes (rev-vdW-DF2 was 29% off, and misses). The 20 prefactors of desorption were 1.5 decades off, mostly too high, which only just passes, but is no better than guessing one value for all. The 16 free-energy barriers to a first reaction on metals were 26% off, mostly too low, which misses (rev-vdW-DF2 was 26% off, mostly too low, and misses). The 14 free-energy barriers to a layer's decomposition on metals were 51% off, mostly too high, which misses, and is no better than guessing one value for all (rev-vdW-DF2 was 50% off, and misses). The worst was four times too high, in a perfect layer that left its fragments no free site, and 3 more layers gave no value. The 10 chances that a precursor reacts at a collision were 4.2 decades off, too high in 8, which misses, and is no better than guessing one value for all (rev-vdW-DF2 was 4.0 decades off, too high in 8, and misses). About half of those references are our estimates from the dose that saturates a face, whereas the calculation is for its best site. The 12 chances that H₂ or CH₄ reacts at a collision with a metal were 1.6 decades off, too high in 12, which passes (rev-vdW-DF2 was 1.0 decades off, too high in 10, and passes). The 43 full layers' densities were 27% off, which misses. On metals the outcome was right for 42 of 43 molecules that react on heating, and 18 of 27 that leave whole, which misses. Another 5 of its slowest cases hadn't ended. No rate was checked for a precursor of Mo, Ru or Hf, on a native oxide, or for any precursor on a layer. These are calculated steps on ideal slabs, and no forecast of whether or where a film grows, even where the methods agree. A rule that we built on such steps called 22 of 50 published cases of selective deposition rightly (44%), where always saying “no selectivity” gets 25."], "members": [{"member": "H₂ [hydrogen]", "note": "C₂H₃O₂* + H₂ → AcOH + H*. The layer is crowded, in that its weakest molecule gains 0.3 eV less than a lone one in r²SCAN+rVV10. Any one molecule's loss can relieve that, so a fast loss may only thin the layer.", "r²SCAN+rVV10": 1.9, "rev-vdW-DF2": 1.85, "optB88-vdW": 1.92, "HSE06-D3(BJ)": 1.91, "ωB97M-V": 2.11}, {"member": "H₂O [water]", "note": "C₂H₃O₂* + H₂O → AcOH + OH*. One of its bonds parts where no saddle was located, so its saddle is that of another stage. The layer is crowded, in that its weakest molecule gains 0.3 eV less than a lone one in r²SCAN+rVV10. Any one molecule's loss can relieve that, so a fast loss may only thin the layer. ", "r²SCAN+rVV10": 0.27, "rev-vdW-DF2": 0.32, "optB88-vdW": 0.28, "HSE06-D3(BJ)": 0.41, "ωB97M-V": 0.33}], "agreement": {"margin": 0.03, "all methods": {"on_each_member's_sign": {"agree": 2, "disagree": 0}, "on_each_pair's_order": {"agree": 1, "disagree": 0}}, "rev-vdW-DF2 against r²SCAN+rVV10": {"on_each_member's_sign": {"agree": 2, "disagree": 0}, "on_each_pair's_order": {"agree": 1, "disagree": 0}, "mean_difference": 0.0, "mean_absolute_difference_as_percent_of_the_mean_size": 4.6, "mean_absolute_difference_in_changes_between_members_as_percent_of_their_mean_size": 6.1}, "optB88-vdW against r²SCAN+rVV10": {"on_each_member's_sign": {"agree": 2, "disagree": 0}, "on_each_pair's_order": {"agree": 1, "disagree": 0}, "mean_difference": 0.015, "mean_absolute_difference_as_percent_of_the_mean_size": 1.4, "mean_absolute_difference_in_changes_between_members_as_percent_of_their_mean_size": 0.6}, "HSE06-D3(BJ) against r²SCAN+rVV10": {"on_each_member's_sign": {"agree": 2, "disagree": 0}, "on_each_pair's_order": {"agree": 1, "disagree": 0}, "mean_difference": 0.075, "mean_absolute_difference_as_percent_of_the_mean_size": 6.9, "mean_absolute_difference_in_changes_between_members_as_percent_of_their_mean_size": 8.0}, "ωB97M-V against r²SCAN+rVV10": {"on_each_member's_sign": {"agree": 2, "disagree": 0}, "on_each_pair's_order": {"agree": 1, "disagree": 0}, "mean_difference": 0.135, "mean_absolute_difference_as_percent_of_the_mean_size": 12.4, "mean_absolute_difference_in_changes_between_members_as_percent_of_their_mean_size": 9.2}}}, {"quantity": "the fastest reaction's barrier from the bound molecule, in eV", "methods_and_checks": ["Each member is the first loss from one small, full layer, of a molecule from its better-held half (or of the nearest pairs, for a disulfide). A molecule's going back as it came is left out of the losses by heat. Which sorts were searched depends on what lies near those molecules, such as a proton of the face's, so a difference between members may be their packings' doing. A lower path, or another reaction altogether, may exist. Plane-wave PAW DFT on slabs in the DFT code. Learned potentials proposed the structures, r²SCAN+rVV10 converged them, and any other method is a single point on those. Energies have no zero-point terms. The fastest of the searched reactions is taken for each member, by transition-state theory at 250 °C and 10 Pa, so its sort can change along the series. No rate can exceed the gas's collisions with a site. A star marks what is bound to the surface, and an amorphous face is one small patch, whose sites may not be typical. A product can fall back until its by-product leaves, or until a further step uses it up, which is assumed to take a second. An H atom that splits off an arriving molecule on a metal is assumed not to return. This method's transition states missed our check against measurements: r²SCAN+rVV10 put 18 of 19, mostly of small molecules on silicon and metals, lower against the gas than experiments do, and was off by 0.38 eV on average (76% of their mean size, or 3.7 decades in a rate at 250 °C), and rev-vdW-DF2 by 0.30 eV (59%). A second check judged r²SCAN+rVV10's mean errors by pass marks that we fixed beforehand. Its measurements are mostly of small molecules, and its desorptions mostly of weakly bound ones, near 200 K. The 55 free-energy barriers to desorption from metals were 22% off, mostly too high, which passes, but is no better than guessing one value for all (rev-vdW-DF2 was 30% off, mostly too low, and misses). Without Au and Ag r²SCAN+rVV10's error is 32%, which would miss. The 31 on bare oxides and graphite were 18% off, which passes (rev-vdW-DF2 was 29% off, and misses). The 20 prefactors of desorption were 1.5 decades off, mostly too high, which only just passes, but is no better than guessing one value for all. The 16 free-energy barriers to a first reaction on metals were 26% off, mostly too low, which misses (rev-vdW-DF2 was 26% off, mostly too low, and misses). The 14 free-energy barriers to a layer's decomposition on metals were 51% off, mostly too high, which misses, and is no better than guessing one value for all (rev-vdW-DF2 was 50% off, and misses). The worst was four times too high, in a perfect layer that left its fragments no free site, and 3 more layers gave no value. The 10 chances that a precursor reacts at a collision were 4.2 decades off, too high in 8, which misses, and is no better than guessing one value for all (rev-vdW-DF2 was 4.0 decades off, too high in 8, and misses). About half of those references are our estimates from the dose that saturates a face, whereas the calculation is for its best site. The 12 chances that H₂ or CH₄ reacts at a collision with a metal were 1.6 decades off, too high in 12, which passes (rev-vdW-DF2 was 1.0 decades off, too high in 10, and passes). The 43 full layers' densities were 27% off, which misses. On metals the outcome was right for 42 of 43 molecules that react on heating, and 18 of 27 that leave whole, which misses. Another 5 of its slowest cases hadn't ended. No rate was checked for a precursor of Mo, Ru or Hf, on a native oxide, or for any precursor on a layer. These are calculated steps on ideal slabs, and no forecast of whether or where a film grows, even where the methods agree. A rule that we built on such steps called 22 of 50 published cases of selective deposition rightly (44%), where always saying “no selectivity” gets 25."], "members": [{"member": "H₂ [hydrogen]", "note": "C₂H₃O₂* + H₂ → AcOH + H*. The layer is crowded, in that its weakest molecule gains 0.3 eV less than a lone one in r²SCAN+rVV10. Any one molecule's loss can relieve that, so a fast loss may only thin the layer.", "r²SCAN+rVV10": 1.99, "rev-vdW-DF2": 1.95, "optB88-vdW": 2.05, "HSE06-D3(BJ)": 2.01, "ωB97M-V": 2.23}, {"member": "H₂O [water]", "note": "C₂H₃O₂* + H₂O → AcOH + OH*. One of its bonds parts where no saddle was located, so its saddle is that of another stage. The layer is crowded, in that its weakest molecule gains 0.3 eV less than a lone one in r²SCAN+rVV10. Any one molecule's loss can relieve that, so a fast loss may only thin the layer. ", "r²SCAN+rVV10": 0.91, "rev-vdW-DF2": 0.89, "optB88-vdW": 0.91, "HSE06-D3(BJ)": 0.98, "ωB97M-V": 0.94}], "agreement": {"margin": 0.03, "all methods": {"on_each_member's_sign": {"agree": 2, "disagree": 0}, "on_each_pair's_order": {"agree": 1, "disagree": 0}}, "rev-vdW-DF2 against r²SCAN+rVV10": {"on_each_member's_sign": {"agree": 2, "disagree": 0}, "on_each_pair's_order": {"agree": 1, "disagree": 0}, "mean_difference": -0.03, "mean_absolute_difference_as_percent_of_the_mean_size": 2.1, "mean_absolute_difference_in_changes_between_members_as_percent_of_their_mean_size": 1.9}, "optB88-vdW against r²SCAN+rVV10": {"on_each_member's_sign": {"agree": 2, "disagree": 0}, "on_each_pair's_order": {"agree": 1, "disagree": 0}, "mean_difference": 0.03, "mean_absolute_difference_as_percent_of_the_mean_size": 2.1, "mean_absolute_difference_in_changes_between_members_as_percent_of_their_mean_size": 5.6}, "HSE06-D3(BJ) against r²SCAN+rVV10": {"on_each_member's_sign": {"agree": 2, "disagree": 0}, "on_each_pair's_order": {"agree": 1, "disagree": 0}, "mean_difference": 0.045, "mean_absolute_difference_as_percent_of_the_mean_size": 3.1, "mean_absolute_difference_in_changes_between_members_as_percent_of_their_mean_size": 4.6}, "ωB97M-V against r²SCAN+rVV10": {"on_each_member's_sign": {"agree": 2, "disagree": 0}, "on_each_pair's_order": {"agree": 1, "disagree": 0}, "mean_difference": 0.135, "mean_absolute_difference_as_percent_of_the_mean_size": 9.3, "mean_absolute_difference_in_changes_between_members_as_percent_of_their_mean_size": 19.4}}}, {"quantity": "the fastest reaction's effective free-energy barrier G at 250 °C and 10 Pa, in eV, such that its rate for a site is (kT/h) exp(−G/kT)", "methods_and_checks": ["Each member is the first loss from one small, full layer, of a molecule from its better-held half (or of the nearest pairs, for a disulfide). A molecule's going back as it came is left out of the losses by heat. Which sorts were searched depends on what lies near those molecules, such as a proton of the face's, so a difference between members may be their packings' doing. A lower path, or another reaction altogether, may exist. Plane-wave PAW DFT on slabs in the DFT code. Learned potentials proposed the structures, r²SCAN+rVV10 converged them, and any other method is a single point on those. Energies have no zero-point terms. The fastest of the searched reactions is taken for each member, by transition-state theory at 250 °C and 10 Pa, so its sort can change along the series. No rate can exceed the gas's collisions with a site. A star marks what is bound to the surface, and an amorphous face is one small patch, whose sites may not be typical. A product can fall back until its by-product leaves, or until a further step uses it up, which is assumed to take a second. An H atom that splits off an arriving molecule on a metal is assumed not to return. This method's transition states missed our check against measurements: r²SCAN+rVV10 put 18 of 19, mostly of small molecules on silicon and metals, lower against the gas than experiments do, and was off by 0.38 eV on average (76% of their mean size, or 3.7 decades in a rate at 250 °C), and rev-vdW-DF2 by 0.30 eV (59%). A second check judged r²SCAN+rVV10's mean errors by pass marks that we fixed beforehand. Its measurements are mostly of small molecules, and its desorptions mostly of weakly bound ones, near 200 K. The 55 free-energy barriers to desorption from metals were 22% off, mostly too high, which passes, but is no better than guessing one value for all (rev-vdW-DF2 was 30% off, mostly too low, and misses). Without Au and Ag r²SCAN+rVV10's error is 32%, which would miss. The 31 on bare oxides and graphite were 18% off, which passes (rev-vdW-DF2 was 29% off, and misses). The 20 prefactors of desorption were 1.5 decades off, mostly too high, which only just passes, but is no better than guessing one value for all. The 16 free-energy barriers to a first reaction on metals were 26% off, mostly too low, which misses (rev-vdW-DF2 was 26% off, mostly too low, and misses). The 14 free-energy barriers to a layer's decomposition on metals were 51% off, mostly too high, which misses, and is no better than guessing one value for all (rev-vdW-DF2 was 50% off, and misses). The worst was four times too high, in a perfect layer that left its fragments no free site, and 3 more layers gave no value. The 10 chances that a precursor reacts at a collision were 4.2 decades off, too high in 8, which misses, and is no better than guessing one value for all (rev-vdW-DF2 was 4.0 decades off, too high in 8, and misses). About half of those references are our estimates from the dose that saturates a face, whereas the calculation is for its best site. The 12 chances that H₂ or CH₄ reacts at a collision with a metal were 1.6 decades off, too high in 12, which passes (rev-vdW-DF2 was 1.0 decades off, too high in 10, and passes). The 43 full layers' densities were 27% off, which misses. On metals the outcome was right for 42 of 43 molecules that react on heating, and 18 of 27 that leave whole, which misses. Another 5 of its slowest cases hadn't ended. No rate was checked for a precursor of Mo, Ru or Hf, on a native oxide, or for any precursor on a layer. These are calculated steps on ideal slabs, and no forecast of whether or where a film grows, even where the methods agree. A rule that we built on such steps called 22 of 50 published cases of selective deposition rightly (44%), where always saying “no selectivity” gets 25."], "members": [{"member": "H₂ [hydrogen]", "note": "C₂H₃O₂* + H₂ → AcOH + H*. In r²SCAN+rVV10 that rate is 10^-17.2 s⁻¹. The layer is crowded, in that its weakest molecule gains 0.3 eV less than a lone one in r²SCAN+rVV10. Any one molecule's loss can relieve that, so a fast loss may only thin the layer.", "r²SCAN+rVV10": 3.14, "rev-vdW-DF2": 3.09, "optB88-vdW": 3.17, "HSE06-D3(BJ)": 3.15, "ωB97M-V": 3.36}, {"member": "H₂O [water]", "note": "C₂H₃O₂* + H₂O → AcOH + OH*. One of its bonds parts where no saddle was located, so its saddle is that of another stage. In r²SCAN+rVV10 that rate is 10^-3.5 s⁻¹. The layer is crowded, in that its weakest molecule gains 0.3 eV less than a lone one in r²SCAN+rVV10. Any one molecule's loss can relieve that, so a fast loss may only thin the layer. ", "r²SCAN+rVV10": 1.72, "rev-vdW-DF2": 1.77, "optB88-vdW": 1.73, "HSE06-D3(BJ)": 1.86, "ωB97M-V": 1.78}], "agreement": {"margin": 0.05, "all methods": {"on_each_member's_sign": {"agree": 2, "disagree": 0}, "on_each_pair's_order": {"agree": 1, "disagree": 0}}, "rev-vdW-DF2 against r²SCAN+rVV10": {"on_each_member's_sign": {"agree": 2, "disagree": 0}, "on_each_pair's_order": {"agree": 1, "disagree": 0}, "mean_difference": 0.0, "mean_absolute_difference_as_percent_of_the_mean_size": 2.1, "mean_absolute_difference_in_changes_between_members_as_percent_of_their_mean_size": 7.0}, "optB88-vdW against r²SCAN+rVV10": {"on_each_member's_sign": {"agree": 2, "disagree": 0}, "on_each_pair's_order": {"agree": 1, "disagree": 0}, "mean_difference": 0.02, "mean_absolute_difference_as_percent_of_the_mean_size": 0.8, "mean_absolute_difference_in_changes_between_members_as_percent_of_their_mean_size": 1.4}, "HSE06-D3(BJ) against r²SCAN+rVV10": {"on_each_member's_sign": {"agree": 2, "disagree": 0}, "on_each_pair's_order": {"agree": 1, "disagree": 0}, "mean_difference": 0.075, "mean_absolute_difference_as_percent_of_the_mean_size": 3.1, "mean_absolute_difference_in_changes_between_members_as_percent_of_their_mean_size": 9.2}, "ωB97M-V against r²SCAN+rVV10": {"on_each_member's_sign": {"agree": 2, "disagree": 0}, "on_each_pair's_order": {"agree": 1, "disagree": 0}, "mean_difference": 0.14, "mean_absolute_difference_as_percent_of_the_mean_size": 5.8, "mean_absolute_difference_in_changes_between_members_as_percent_of_their_mean_size": 11.3}}}]}